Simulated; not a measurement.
{"formula": "LaPuNIBr2", "space_group": "C2/m", "property": "magnetic ground state among collinear orders", "method": {"name": "r²SCAN+rVV10", "program": "dft", "known_error": "On compounds of Ce, Yb and the actinides in our tests, it told rightly whether a magnet has a net moment or is an antiferromagnet in 29 of 41, and gave moments to 30 of 43 that have no magnetic order."}, "notes": ["The moments are spins alone, and a site's is that within a sphere whose radius is about 0.4 of its atom's shortest bond.", "The values with spin–orbit coupling rest on a further run, with no atom moved and the spins started along c. All the others leave it out. A small change in an actinide's spin doesn't show that the coupling matters little.", "A partly filled 5f shell has several states in r²SCAN, and a calculation can end in one that is up to 0.1 eV per atom above the lowest, with another gap and another ranking of the magnetic orders.", "The moments on plutonium are the spins alone, without the orbital moment, which opposes the spin and is usually as large or larger. The real moments on plutonium, and their order, may be quite different, or they may vanish. With five 5f electrons plutonium's real moment is about 1 μB at most, and with six it is zero, so a larger spin here doesn't mean a larger real moment.", "r²SCAN puts the filled 5f levels of plutonium too high and the empty ones too low, so the real gap may be much wider than r²SCAN's, as it was by 1.5 to 2 eV in our tests of three dioxides.", "With spin–orbit coupling a gap in r²SCAN+rVV10 is usually too narrow, so it needn't be nearer the real one than the gap without."], "caution": "Some of these results are doubtful; see the notes after them.", "values": {"magnetic_order": "antiferromagnetic", "kind_of_order_is_decided_in_this_method": true, "net_moment_μB_per_formula_unit": 0.0, "site_moments_μB": {"Pu": [4.18, -4.18]}, "with_spin_orbit": {"sizes_of_spin_moments_μB": {"Pu": 3.99}}, "without_it_on_the_same_k_points": {"sizes_of_spin_moments_μB": {"Pu": 4.18}}}, "structure": {"cell": {"a": 16.736, "b": 4.126, "c": 11.434, "beta": 118.33}, "sites": [["La", "4i", 0.1292, 0, 0.277], ["Pu", "4i", 0.4148, 0, 0.0434], ["N", "4i", 0.4324, 0, 0.8578], ["I", "4i", 0.3532, 0, 0.4824], ["Br", "4i", 0.061, 0, 0.7546], ["Br", "4i", 0.2257, 0, 0.1102]], "relaxed_in": "r²SCAN+rVV10", "starting_structure": "a calculated one from the Open Quantum Materials Database"}, "ground_state": {"method": "r²SCAN+rVV10", "program": "dft", "energy_above_hull_meV_per_atom": 11}, "notes_on_the_results": {"notes": ["By their coarse meshes of k-points, the list's energies can be several meV off.", "The crystal's strongest bonds, judged by their lengths, formed layers before its relaxation, and now form a three-dimensional network.", "Spins are opposed in all of the Pu–Pu pairs at 3.43 Å and in all at 4.13 Å.", "This is the lowest state found from 17 collinear starts. The list's distances and energies, per Pu, are from rougher runs with fewer k-points, on the structure relaxed from parallel spins. With the two compared states relaxed and with the full k-points, this state lies 12.9 meV per Pu below parallel spins. The order that is lowest in the list was relaxed too, and ended clearly higher. The list leaves out further states, from −10.0 up."]}}